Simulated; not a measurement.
{"formula": "SrPtIn4", "space_group": "Cmcm", "property": "orbital make-up of the electronic states", "method": {"name": "r²SCAN, with Löwdin's projections of the states", "program": "our DFT code", "known_error": "In our tests on 61 crystals, our DFT code and VASP agreed within 0.05 eV on a centre and 1 point on a share nine times in ten, but another choice of orbitals often changes a share by 10 to 60% of itself, and typically moves a centre by 0.1 eV, or by 0.3 for an early metal's d and 0.7 for a metal's p."}, "notes": ["Our DFT code projects the states on free atoms' orbitals, made orthogonal by Löwdin's method, and our own script averages over energy, so counts and shares are approximate.", "A shell's centre is the mean energy of the middle 80% of its filled states, over all its element's atoms, and its marks are the means around their 10% and 90% points. Its count includes its share of the bonds, so a formally empty shell has one too.", "Energies are from the Fermi level, and states are counted down to −12 eV, or −17 for In 5s and In 5p. A shell may have gaps between its marks, so its centre is a mean and needn't be a level. Weight in a distant band can pull a mark far out, and the centre too.", "Densities of states are of both spins, and are converged to about 5%, except beside narrow peaks and in dips. Those at the Fermi level are averaged over about 0.1 eV, so beside a steep edge they take in its tail.", "The rest of the states lies in shells that aren't named, such as most elements' outer s, or in no orbital, as between the atoms. Most metals' empty p shells aren't projected on, so their neighbours' counts and shares take in part of that weight.", "The empty d shell of Sr is projected on for the shares, and not for the counts.", "The d shell of Sr is wide enough to take in part of the neighbours' states, so its weight at the Fermi level can be too high.", "These states are calculated without spin–orbit coupling, which would split In 5p and Pt 5d."], "values": {"filled_shells": {"Pt 5d": {"electrons_per_atom": 9.1, "centre_eV": -3.44, "lower_mark_eV": -4.8, "upper_mark_eV": -2.1}, "In 5s": {"electrons_per_atom": 1.2, "centre_eV": -5.43, "lower_mark_eV": -8.4, "upper_mark_eV": -1.6}, "In 5p": {"electrons_per_atom": 2.1, "centre_eV": -2.96, "lower_mark_eV": -7.1, "upper_mark_eV": -0.5}}, "states_at_the_fermi_level_per_eV_per_atom": 0.32, "mean_states_per_eV_per_atom_in_ranges_from_the_fermi_level": {"−1.5 to 0 eV": 0.46, "−0.3 to 0 eV": 0.37, "0 to 0.3 eV": 0.31, "0 to 1.5 eV": 0.32}, "shares_at_the_fermi_level_percent": {"In 5p": 58, "Sr 4d": 16, "In 5s": 13, "Pt 5d": 9, "the rest": 5}, "states_at_the_fermi_level_per_eV_per_atom_of_its_element": {"Sr 4d": 0.3, "Pt 5d": 0.18, "In 5s": 0.061, "In 5p": 0.28}}, "structure": {"cell": {"a": 4.573, "b": 17.15, "c": 7.533}, "sites": [["Sr", "4c", 0, 0.3747, 0.25], ["Pt", "4c", 0, 0.7247, 0.25], ["In", "4a", 0, 0, 0], ["In", "4c", 0, 0.5681, 0.25], ["In", "8f", 0, 0.1848, 0.05]], "relaxed_in": "r²SCAN", "starting_structure": "a calculated one from the Materials Project"}, "ground_state": {"method": "r²SCAN", "program": "our DFT code", "energy_above_hull_meV_per_atom": 0, "magnetic_order": "none"}, "notes_on_the_results": {"notes": ["Within 1.5 eV of the Fermi level the density of states, per eV and atom and averaged over about 0.1 eV, is highest (0.54) at −0.90 eV. Within 1.5 eV of the Fermi level it is lowest (0.26) at +0.60 eV."]}, "run_times": {"this_property": ["Our DFT code, r²SCAN single point with density of states, 2 runs (12 atoms, 320 k-points, 2,025-point k-mesh for the density of states): 46 to 58 s each on 16 vCPUs.", "Of these, the runs added for the analysis of the shells (methods run: r²SCAN) used 12 vCPU-minutes.", "Of these, the runs added for the analysis of the Fermi level (methods run: r²SCAN) used 15 vCPU-minutes.", "A calculation may also rest on runs that weren't added for it."]}}